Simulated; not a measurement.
{"formula": "Y2Mo4O15", "space_group": "P2_1/c", "property": "point defect", "of": {"defect": "F on O's site", "site": ["O", "4e", 0.2814, 0.6529, 0.0821]}, "method": {"name": "HSE06 supercell at one k-point, with the atoms held where r²SCAN left them after a search in PBEsol, and corrected for its size", "program": "VASP 6.6.1, with our DFT code for the band gap and the permittivities, and pydefect 0.10.1 for the correction"}, "notes": ["Only the nearest neighbours are listed, so longer bonds may be left out.", "In such a compound of Mo, HSE06's gap may be too wide as well as too narrow, and the levels' depths err with it.", "The remaining notes are on the crystal's structure and ground state.", "In a wide-gap oxide of Ti, V, Nb, Ta, Mo or W, the gap in r²SCAN is typically 0 to 15% below the measured edge of absorption, by our tests."], "caution": "Some of these results are doubtful; see the notes after them.", "structure": {"cell": {"a": 6.818, "b": 9.605, "c": 10.587, "beta": 105.27}, "sites": [["Y", "4e", 0.2892, 0.0231, 0.7246], ["Mo", "4e", 0.1196, 0.0962, 0.1551], ["Mo", "4e", 0.4195, 0.7435, 0.9893], ["O", "2a", 0, 0, 0], ["O", "4e", 0.0523, 0.0292, 0.2914], ["O", "4e", 0.1108, 0.2227, 0.6461], ["O", "4e", 0.2557, 0.6352, 0.3843], ["O", "4e", 0.2814, 0.6529, 0.0821], ["O", "4e", 0.3767, 0.0567, 0.1812], ["O", "4e", 0.3802, 0.168, 0.9006], ["O", "4e", 0.4791, 0.1266, 0.6039]], "relaxed_in": "r²SCAN", "starting_structure": "a measured one from the Crystallography Open Database"}, "values": {"host_band_gap_eV": 4.8, "stable_charges": [1, 0], "transition_levels": [{"charges": "+1/0", "above_valence_band_eV": 3.86, "below_conduction_band_eV": 0.94}]}, "ground_state": {"method": "r²SCAN", "program": "our DFT code", "energy_above_hull_meV_per_atom": 0, "magnetic_order": "none"}, "notes_on_the_results": {"notes": ["Charges from +1 to −1 were calculated, in a supercell of 84 atoms whose images lie 11.0 Å apart. There, at one mean-value k-point, away from Γ, VASP relaxed twelve defect structures with PBEsol, and then, with r²SCAN, the best at each charge that the defect held. A relaxation stops, often at its first step in the second functional, once it is predicted to gain under 4 meV more in the first or 8 meV in the second, and that gain is counted. One that runs out of steps may have up to 50 meV left. The size correction (after Kumagai and Oba) uses a static permittivity of 8.0 to 9.1 by axis. Of three sites it is on the one that is lowest at a charge of +1, by 0.01 and 0.02 eV in PBEsol. Its other charges were started only there, and on another site its levels may differ. Of the eight sites that O has, only three were calculated.", "VASP then ran HSE06 on two of the defect's structures and on the perfect cell, with the atoms held. Those are the states that were stable in r²SCAN or might become so, and the hybrid hasn't tested any other charge. The valence-band top is the perfect cell's highest level, moved by r²SCAN's step from its k-point to the true top, and the gap of 4.8 eV is HSE06's by our DFT code.", "As the Fermi level rises through the gap, the defect's charge goes from +1 to 0. (+1/0) lies 3.86 eV above the valence-band top and 0.94 eV below the conduction-band bottom. No negative state was found to be stable in the gap.", "Counting from the valence-band top, the study from r²SCAN's energies, in the same gap, has (+1/0) at 3.93 eV.", "At a charge of +1, it has 1 Mo at 1.90 Å and 1 Y at 2.36 Å, where O had 1 Mo at 1.76 Å and 1 Y at 2.26 Å. At a charge of 0, with one unpaired electron and 84% of the atoms' spin on one Mo, it has 1 Mo at 1.98 Å and 1 Y at 2.28 Å, where O had 1 Mo at 1.76 Å and 1 Y at 2.26 Å.", "At a charge of +1, HSE06 leaves a force of 0.8 eV/Å, net of any in the perfect cell, on an atom, so that state might gain up to some tenths of an eV by relaxing.", "At a charge of −1 the extra electrons spread widely from each of the search's usual starting structures that settled in PBEsol, whose conduction band lies too low. So three distorted starting structures were relaxed again at a k-point where that band lies 0.09 eV higher. None gave a settled structure with those electrons localised in the gap. A DX centre isn't ruled out."], "on_the_method": {"known_error": "Twenty donors' levels were 0.13 eV from measured ones on average, but the eight deeper than 0.1 eV were 0.3 off and the worst 1.2."}}, "run_times": {"this_property": ["Our DFT code, r²SCAN single point (42 atoms, 20 k-points): 65 s on 4 vCPUs (Intel Xeon Platinum 8259CL).", "Our DFT code, HSE06 single point with band energies (42 atoms, 12 k-points, bands at 2 k-points): 2.4 min on 32 vCPUs (AMD EPYC).", "Our DFT code, r²SCAN single point with band energies (42 atoms, 36 k-points, bands at 4 k-points): 15 s on 16 vCPUs (AMD EPYC).", "Our DFT code, r²SCAN DFPT Γ-point phonons, permittivity and Born charges with their ground state (42 atoms, 20 k-points, further k-points of its own for the field's response): 2.8 min on 16 vCPUs (AMD EPYC).", "pydefect, finite-size charge corrections, 13 runs: 2 to 3 s each on 4 vCPUs, summing to 34 s.", "Its runs, timed or not, include those on the perfect crystal, and the semilocal search for the defect's structures."]}}